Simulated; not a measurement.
{"formula": "Li5ScO4", "space_group": "P2/m", "property": "band gap", "method": {"name": "HSE06, without phonons or spin–orbit coupling, but for the values that name the coupling", "program": "dft", "known_error": "In our tests on crystals other than halides to which it gave 4 to 6 eV, HSE06 missed 14 measured band gaps by 0.4 eV on average, nearly always too narrow, and 28 edges of absorption by as much, either way."}, "structure": {"cell": {"a": 5.155, "b": 3.162, "c": 5.363, "beta": 91.56}, "sites": [["Li", "1a", 0, 0, 0], ["Li", "2m", 0.3838, 0, 0.679], ["Li", "2n", 0.3507, 0.5, 0.1482], ["Sc", "1f", 0, 0.5, 0.5], ["O", "2m", 0.2283, 0, 0.3396], ["O", "2n", 0.2538, 0.5, 0.8138]], "relaxed_in": "r²SCAN", "starting_structure": "a calculated one from the Open Quantum Materials Database"}, "values": {"band_gap_eV": 5.71, "gap_type": "direct", "valence_top_at": "Γ", "conduction_bottom_at": "Γ", "least_direct_gap_eV": 5.71, "band_gap_with_spin_orbit_eV": 5.71}, "ground_state": {"method": "r²SCAN", "program": "dft", "energy_above_hull_meV_per_atom": 27, "band_gap_eV": 4.47, "magnetic_order": "none"}, "notes_on_the_results": {"notes": ["Spin–orbit coupling doesn't change the gap in r²SCAN on this structure, and so is taken not to change HSE06's."]}, "run_times": {"this_property": ["HSE06 single point with band energies (10 atoms, 54 k-points, bands at 5 k-points): 7 s on 16 vCPUs (AMD EPYC).", "r²SCAN+SOC single point with band energies (10 atoms, 90 k-points, with a search for the band edges over many further k-points): 9 s on 16 vCPUs (AMD EPYC).", "Together these used 4.3 vCPU-minutes.", "Of these, the runs added for a study of the band edges with spin–orbit coupling (methods run: r²SCAN+SOC) used 2.4 vCPU-minutes.", "A calculation may also rest on runs that weren't added for it."]}}